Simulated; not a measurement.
{"formula": "Rb3Ag4Br9", "space_group": "R-3m", "property": "relaxed structure and formation energy", "method": {"name": "r²SCAN+rVV10", "program": "dft"}, "notes": ["A learned potential took the relaxation's first steps, and DFT finished it. No distortion of lower symmetry was looked for, except any that an order of spins or orbitals brings, so the crystal may be unstable against one.", "The hull is built from a list of measured and predicted phases of these elements, in the same method. Most of those were relaxed by a learned potential and then loosely by DFT, which in a few left the potential's cell as it was.", "In our tests the cohesive energies of 22 transition metals missed by 0.4 eV per atom on average, and a compound carries its elements' errors in proportion.", "The states at the Fermi level are averaged over about 0.1 eV.", "A label such as Rb1 counts that element's sites, in the structure's order.", "The formation energy is relative to bcc Rb, fcc Ag and solid Br₂."], "caution": "Some of these results are doubtful; see the notes after them.", "structure": {"cell": {"a": 7.433, "c": 30.573}, "sites": [["Rb", "3a", 0, 0, 0], ["Rb", "6c", 0, 0, 0.4223], ["Ag", "6c", 0, 0, 0.1669], ["Ag", "6c", 0, 0, 0.28], ["Br", "9e", 0.5, 0, 0], ["Br", "18h", 0.1635, 0.8365, 0.8937]], "relaxed_in": "r²SCAN+rVV10", "before_relaxation": {"source": "a calculated one from the Alexandria database", "space_group": "R32", "cell": {"a": 7.586, "c": 31.36}, "sites": [["Rb", "3a", 0, 0, 0], ["Rb", "6c", 0, 0, 0.4205], ["Ag", "6c", 0, 0, 0.166], ["Ag", "6c", 0, 0, 0.28], ["Br", "9d", 0.4832, 0, 0], ["Br", "18f", 0.0019, 0.5182, 0.5592]]}}, "values": {"formation_energy_eV_per_atom": -0.98, "energy_above_hull_meV_per_atom": 33, "cohesive_energy_eV_per_atom": 2.76, "band_gap_eV": 0.0, "states_at_fermi_level_per_eV_per_atom": 0.24, "unenhanced_sommerfeld_coefficient_mJ_per_K2_per_mol_of_atoms": 0.57, "density_g_per_cm3": 4.79, "volume_Å3_per_atom": 30.47, "magnetic_order": "none", "dimensions_of_bonding": 3, "is_polar": false, "nearest_neighbours_Å": {"Ag–Br": 2.69, "Rb–Br": 3.46}, "neighbours": {"Rb1": "12 Br (6 at 3.72 and 6 at 3.87 Å) [RbBr₁₂ cuboctahedron]", "Rb2": "9 Br (3 at 3.46 and 6 at 3.75 Å)", "Ag1": "6 Br (3 at 2.80 and 3 at 2.86 Å) [AgBr₆ trigonal prism]", "Ag2": "6 Br (3 at 2.69 and 3 at 2.72 Å) [AgBr₆ octahedron]", "Br1": "2 Ag at 2.69 Å (180° apart) and 4 Rb (2 at 3.46 and 2 at 3.72 Å)", "Br2": "3 Ag (1 at 2.72, 1 at 2.80 and 1 at 2.86 Å) and 3 Rb (2 at 3.75 and 1 at 3.87 Å)"}, "shortest_distances_of_other_pairs_Å": {"Ag–Ag": 3.46}, "lowest_mixture_of_other_formulas": [{"formula": "RbAgBr3", "space_group": "Pm-3m", "share_of_atoms": 0.625, "formation_energy_eV_per_atom": -1.045, "structure_is_by_analogy": true}, {"formula": "AgBr", "space_group": "Fm-3m", "share_of_atoms": 0.188, "formation_energy_eV_per_atom": -0.436, "structure_is_from": "the Materials Project"}, {"formula": "Rb2AgBr3", "space_group": "Pnma", "share_of_atoms": 0.188, "formation_energy_eV_per_atom": -1.481, "structure_is_from": "the Materials Project"}], "energy_above_that_mixture_meV_per_atom": 33}, "notes_on_the_results": {"notes": ["The crystal's relaxation began in space group R32 with 16 atoms in the primitive cell, and ended within 0.03 Å of the higher symmetry of space group R-3m.", "Through its 6 Br, Ag1 shares a face with 1 Ag, edges with 3 Ag, and corners with 3 Ag (Ag–Br–Ag 175°). Through its 6 Br, Ag2 shares a face with 1 Ag, and corners with 6 Ag (Ag–Br–Ag 175 to 180°). That count leaves out Rb.", "Another structure of this formula, one from Alexandria in space group R32, lies 1 meV per atom above the crystal, which counts as a tie, and has nearly the same volume.", "No lower state came from starting with parallel or opposed spins. The first, coarse run had moments, which died in the relaxation.", "It has no gap, as the valence and conduction bands overlap, by at least 0.49 eV.", "By the formula's charges, there are holes on its Ag or its anions, which r²SCAN+rVV10 may spread too far. So the real crystal may have moments or a gap, as most other salts with such holes do in our calculations."], "on_the_method": {"known_error": "On compounds with a large volume per atom in our tests, it missed measured formation enthalpies by 0.06 eV per atom and volumes by 1.7% on average. Its competing phases and elements may have used any of our builds. Put on one zero, their energies agreed within 0.13 meV per atom in nine of ten, but about one magnetic run in fifty ended in another state."}}, "run_times": {"relaxation_and_ground_state": ["The learned potential PET-MAD, first guess at the structure, which DFT may not use (16 atoms): 16 s on 4 vCPUs (Intel Xeon).", "r²SCAN+rVV10 single point, 5 runs (16 atoms): from 17 s (48 k-points, light settings) to 50 s (25 k-points, spin-polarised) on 4 vCPUs (Intel Xeon), summing to 2.3 min.", "r²SCAN+rVV10 single point, 13 runs (spin-polarised, light settings): from 7 s (16 atoms, 49 k-points) to 38 s (32 atoms, 25 k-points) on 16 vCPUs, summing to 4.0 min.", "r²SCAN+rVV10 relaxation, 3 runs (16 atoms): from 24 s to 34 s (both of those: 108 k-points, spin-polarised, 7 steps) on 16 vCPUs, summing to 90 s.", "r²SCAN+rVV10 single point with band energies, 4 runs (16 atoms, 108 k-points): from 7 s (bands at 11 k-points) to 33 s (bands at 68 k-points) on 16 vCPUs, summing to 76 s.", "Together these used 2.0 vCPU-hours."]}}